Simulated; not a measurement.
{"fragment": "NH2", "formula": "H2N", "covered_by": "NH*, 8 in the cell, or 7.8 a nm²", "face": "Ir(111)", "about": "Part of a network of reactions for the thermal atomic layer deposition of Ir on itself. The slab was cut from the crystal at rev-vdW-DF2's lattice (a = 3.859 Å), and is 11.1 Å thick, with its lowest 67% of atoms held. In rev-vdW-DF2's tests of this slab with Cl, CO and an adatom, a finer k-mesh than the energies' moved an energy of adsorption by up to 0.02 eV (1.0%), a wider cell (where the site was the same) by 0.05 eV (2.3%), and more held layers by 0.06 eV (2.9%), where the percentages are of those energies' mean size.", "method": "Plane-wave PAW DFT in our DFT code. rev-vdW-DF2 made the structures and vibrations, from starts that learned potentials proposed, and r²SCAN+rVV10, optB88-vdW and RPBE are single points on those structures. optB88-vdW is close kin to rev-vdW-DF2, so their agreement shows little. RPBE has no dispersion, so it binds large fragments too weakly, to the slab and to each other. A star marks what is adsorbed. Energies are electronic, with no zero-point energy unless they say so. PET-MAD ran with D3 dispersion. The slab is Ir96, with its lowest 64 atoms held, in a cell of 1.03 nm² by 27.5 Å, with a dipole correction. Its k-mesh is 2×2 shifted for structures and 3×3 shifted for energies, which are extrapolated from a Gaussian smearing of 0.2 eV. Each energy had a search for lower electronic states. rev-vdW-DF2's also tested for a magnet, and the other methods have spin only where it found one. In a bond or a structure the slab's atoms are marked (s) and the layer's (l), and z is from the slab's highest atom under the layer alone. Atoms count as bonded within 1.22 times the sum of their covalent radii plus 0.1 Å, and hollows of different stacking aren't told apart. Wavenumbers are with the slab held still, so by the reduced mass the stretch of a bond to one of its atoms is too low, by up to about half where that atom is much the lighter. The layer is held still too, so the stretch of a heavy atom's bond to one of its light atoms can be several times too low. The layer's copies are spectators, and whatever the equation names is added to them. Every structure has that same count, which stay whole on the slab but are arranged anew, and its energy is taken against the layer alone, as its own search arranged it, which needn't be the lowest way. What is added can squeeze the spectators into the rest of a small cell, which can cost more than on a wide face at this coverage. Only a metal atom that is added, bare or in a complex, may bond to spectators, and not if one of its ligands is their like. Any other bond to one counts as another species, and so as another step. Whether such a layer would form, or last at a process's temperature, isn't tested here.", "the_layer_alone_in_rev-vdW-DF2": {"copies_by_their_bonds": {"N to 3 Ir": 8}}, "known_errors": ["Against 9 binding energies of H, O and small molecules on Ru, Rh and Ir, derived from measurements, the mean absolute error was 0.33 eV (29% of the mean size) in rev-vdW-DF2, 0.49 (43%) in r²SCAN+rVV10, 0.33 (29%) in optB88-vdW and 0.29 (25%) in RPBE. In rev-vdW-DF2, all of them were too strong. RPBE's error is mostly that of NH₃ and two alkanes, which it binds too weakly or not at all. In rev-vdW-DF2, 7 differences between them of over 0.2 eV (0.61 on average) were 25% off, and 100% had the right sign. So rev-vdW-DF2 missed our pass mark (0.2 eV and 25%, with differences under 50% off and 85% right in sign). Trends between faces are barely tested. No measured case had a halogen, a precursor or a large ligand, or was on Mo or a compound.", "That check is of clean faces. Among spectators only two values were checked, water's binding among O on Ru and CO's barrier to burning among O on Rh (with 0.44 of a layer, against the measured 0.5), and the mean absolute error was 0.18 eV (20% of the mean size) in rev-vdW-DF2, 0.33 (37%) in r²SCAN+rVV10, 0.18 (21%) in optB88-vdW and 0.27 (30%) in RPBE. These are too few for a pass.", "A lower arrangement may exist. A fragment that is no step's reactant has seldom had such a start.", "Of 161 random states and tops on covered faces, a search twice as long from another seed found one lower by over 0.1 eV for 29 (18%), by 1.12 eV at most, and only a higher one for 25. It found one for 1 of the 2 that had none.", "In 14 random cases with no spin in the narrower cells, VASP's r²SCAN+rVV10 gave the saddles' heights over their two ends within 0.008 eV of this program's on average (1.0% of their mean size), and 0.04 eV at worst."], "search": "The learned potential PET-MAD relaxed 56 starts, and then 32 changes to the lowest. Some were set aside, as a spectator broke up (1 start). Another learned potential relaxed the lowest again. DFT relaxed 5 of the proposed structures.", "reaction": "NH3(g) → NH2* + 0.5 H2(g)", "its_energy_eV": {"covered": {"rev-vdW-DF2": 0.19, "r²SCAN+rVV10": 0.1, "optB88-vdW": 0.16, "RPBE": 0.77, "range": "0.67 eV, 220% of their mean size (0.09 eV without RPBE)", "signs": "agree"}, "clean": {"rev-vdW-DF2": -0.5, "r²SCAN+rVV10": -0.61, "optB88-vdW": -0.47, "RPBE": 0.08}}, "rise_from_the_clean_face_eV": {"rev-vdW-DF2": 0.69, "r²SCAN+rVV10": 0.71, "optB88-vdW": 0.63, "RPBE": 0.69, "range": "0.08 eV, 12% of their mean size (0.08 eV without RPBE)", "signs": "agree"}, "in_rev-vdW-DF2": {"bonded": "N to 1 Ir", "bonded_on_the_clean_face": "N to 2 Ir", "bonds_to_the_slab_Å": {"N1–Ir(s)": [2.06]}, "own_bonds_Å": {"N1–H2": 1.03, "N1–H3": 1.03}, "bader_charge_e": -0.37, "bader_charges_e": {"N1": -0.98, "H2": 0.3, "H3": 0.3}, "work_function_eV": {"the_layer_alone": 2.9, "with_it": 3.04}, "wavenumbers_cm-1": "181 196 261 446 699 836 1474 3289 3385", "to_the_nearest_spectators_Å": ["N1–N(l) 3.12", "N1–N(l) 3.14", "N1–N(l) 3.19"], "structure_Å": "N1 0.00 0.00 1.96; H2 0.02 0.96 2.33; H3 0.85 -0.46 2.32; Ir(s) 0.12 0.08 -0.09; N(l) 0.09 -3.02 1.15; N(l) -2.57 1.60 1.15; N(l) -2.67 -1.54 1.16"}, "run_times": ["a search for a fragment's layers with the learned potential PET-MAD (136 atoms): 1,955 s on 16 vCPUs (AMD EPYC).", "anneals by molecular dynamics, and relaxations with a learned potential, and not DFT (112 atoms): 103 s on one shared H100.", "relaxations with a learned potential, and not DFT, 2 runs (112 to 115 atoms): 1 s each on one shared H100.", "rev-vdW-DF2 relaxation of a slab in our DFT code, 9 runs (112 to 115 atoms): 80 to 419 s each on 16 vCPUs (AMD EPYC, Intel Xeon).", "rev-vdW-DF2 single point on a slab in our DFT code, with a search for lower electronic states, 3 runs (112 to 115 atoms): 135 to 898 s each on 16 vCPUs (AMD EPYC, Intel Xeon).", "a search for a fragment's poses with the learned potential PET-MAD (99 atoms): 102 s on 16 vCPUs (AMD EPYC).", "a search for a fragment's poses among spectators with the learned potential PET-MAD (115 atoms): 266 s on 16 vCPUs (AMD EPYC).", "r²SCAN+rVV10 single point on a slab in our DFT code, with a search for lower electronic states, 2 runs (112 to 115 atoms): 229 to 415 s each on 16 vCPUs (AMD EPYC, Intel Xeon).", "optB88-vdW single point on a slab in our DFT code, with a search for lower electronic states, 2 runs (112 to 115 atoms): 57 to 149 s each on 16 vCPUs (AMD EPYC, Intel Xeon).", "RPBE single point on a slab in our DFT code, with a search for lower electronic states, 2 runs (112 to 115 atoms): 57 to 158 s each on 16 vCPUs (AMD EPYC, Intel Xeon).", "rev-vdW-DF2 force constants of an adsorbate by finite differences in our DFT code (115 atoms): 617 s on 16 vCPUs (Intel Xeon)."]}